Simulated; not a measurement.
{"material": "A free film of monoclinic (P2₁/c) HfO2 with (111) faces, 5 layers of cations thick, at its crystal's own lattice, with 1 × (3 O replaced by 2 N) on each face of the cell", "series": ["A free film of monoclinic (P2₁/c) HfO2 with (111) faces, 5 layers of cations thick, at its crystal's own lattice, with both faces ended alike. What changes is the ending.", "A free film of HfO2 with faces that come from the fluorite cube's {111}, 5 layers of cations thick, at its crystal's own lattice, with 1 × (3 O replaced by 2 N) on each face of the cell. What changes is the phase and its face.", "A free film of a compound in the phase monoclinic (P2₁/c) with (111) faces, 5 layers of cations thick, at its crystal's own lattice, with 1 × (3 O replaced by 2 N) on each face of the cell. What changes is the compound."], "method": "Plane-wave PAW DFT in VASP 6.6.1, with static nuclei and a 600 eV cutoff, on a neutral periodic film of Hf20O34N4 with 14 Å of vacuum and a dipole correction. It was cut from the crystal's r²SCAN+rVV10 structure (indexed on a cell of 5.087, 5.183 and 5.249 Å at 90.0°, 99.3° and 90.0°), with a face of 7.262 × 7.377 Å at 114.9°. Energies are on a 1×2 k-mesh that is shifted off Γ. Levels are on a 2×2 one with Γ, which can miss a band's edge, and so are HSE06's energies, as differences from r²SCAN+rVV10's. One-shot HSE06 is HSE06's energy and levels on r²SCAN+rVV10's orbitals, without self-consistency. There is no vibrational energy, substrate or electrode. The learned potential PET-MAD, with an electrostatic term of ours, relaxed 597 arrangements of a face on 1 cut of the crystal, with the inside held, and then 34 whole films. It also relaxed 3 starts made from the forms that like films take at another thickness or strain, in a smaller cell or in a like compound. This film comes from such a start. With steps from PET-MAD, r²SCAN+rVV10 relaxed 6 structures, and this is the lowest that keeps the phase. The others ended +0.18, +0.36, +1.00, +1.29 and +1.38 eV from it. No larger cell was searched, and no other phase unless this film or a like one fell into it. Every atom was free, with no symmetry. The other functionals' values are single points on that structure and on its crystal's. By our own marks, a film keeps its phase if at most a twentieth of its middle layers' bonds break, as few are new, and as vectors they lie within 0.42 Å of the crystal's on average. A bond that moves by over 1.2 Å counts as broken.", "known_errors": ["We have no measured energy for this sort of ending.", "The crystals' ionisation energies in HSE06, one-shot or self-consistent, against 9 from photoemission on oxides and GaN: 7% off on average (our mark is 10%), and 3 are too large in size; the changes between them are 71% off (mark 50%), and 24 of 27 go the right way. This missed our marks.", "A search with twice the effort, from another seed, found a lower form, by over 0.02 J/m², in 3 of 34 films with an ending or moved ions that keep their phase. The largest gain was 0.09 J/m², or 8% of their mean surface energy.", "The records give the forms so found, but a film with no such start may have missed as much.", "In PBEsol, Quantum ESPRESSO's energies for each area differ from VASP's by 1.1% on average, in 82 of our bare films.", "On average over the 348 of our bare HfO2 films that had both, one-shot HSE06 differs from self-consistent HSE06 by 0.3% in the energy for each area, +0.05 eV (+0.6%) in the ionisation energy and +0.13 eV (+2.5%) in the gap.", "Another code, our DFT code, with its own PAW files, puts the polar, antipolar and tetragonal crystals' r²SCAN+rVV10 energies over the monoclinic's within 2.1 meV per cation of VASP's, and within 3.5%."], "thickness_at_the_crystal's_density_nm": 1.41, "r²SCAN+rVV10_phase": "Of the 56 bonds that its middle has as cut, it has broken 0, and it has made 0 new. As vectors they lie 0.06 Å from the crystal's. The coordination there is 6.7. So it keeps its phase.", "energies": {"about": "The film's energy over that of its crystal and the gases, for the area of its two faces, so it's their mean. The cell takes up 4 NH3 and gives off 6 H2O, as free molecules at 0 K.", "surface_energy_J_per_m2": {"r²SCAN+rVV10": 3.493, "r²SCAN": 3.213, "PBEsol": 2.954, "LDA": 3.351, "one-shot HSE06": 2.916, "spread_as_percent_of_the_main_value": 17}, "the_compound's_usual_phase": "monoclinic (P2₁/c)", "the_film's_energy_over_that_phase's_crystal_and_the_gases_meV_per_cation": {"r²SCAN+rVV10": 1059.4, "r²SCAN": 974.4, "PBEsol": 896.1, "LDA": 1016.3, "one-shot HSE06": 884.5}, "coverage": "2.06 × (3 O replaced by 2 N) per nm²", "energy_of_the_change_from_the_bare_film_eV": {"for": "each (3 O replaced by 2 N)", "r²SCAN+rVV10": 5.348, "r²SCAN": 5.233, "PBEsol": 4.711, "LDA": 5.177, "one-shot HSE06": 4.748, "methods_agree_on_the_sign": "yes"}}, "r²SCAN+rVV10_stress": {"about": "The film's stress beyond its crystal's, as the mean of its two faces. It's positive where a face would shrink, and x is along the cell's first axis.", "surface_stress_N_per_m": {"xx": 6.32, "yy": 1.46, "xy": -0.26}}, "levels_eV": {"the_top's_vacuum_over_the_bottom's": {"r²SCAN+rVV10": 0.0, "r²SCAN": 0.0, "PBEsol": 0.0, "LDA": 0.0}, "about_the_edges": "Against the vacuum beside each face. The film's own edges are its last filled and first empty levels, wherever in the film they lie. The crystal's edges are those of the bulk, placed by the mean potential at the middle layers' cations, so they leave out surface states and confinement.", "the_film's_own_edges": {"r²SCAN+rVV10": {"top": {"ionisation_energy": 6.37, "electron_affinity": 2.19}, "bottom": {"ionisation_energy": 6.37, "electron_affinity": 2.19}, "gap": 4.18}, "one-shot HSE06": {"top": {"ionisation_energy": 6.97, "electron_affinity": 1.85}, "bottom": {"ionisation_energy": 6.97, "electron_affinity": 1.85}, "gap": 5.12}}, "the_crystal's_edges": {"r²SCAN+rVV10": {"top": {"ionisation_energy": 6.71, "electron_affinity": 2.15}, "bottom": {"ionisation_energy": 6.7, "electron_affinity": 2.15}, "gap": 4.56}, "one-shot HSE06": {"top": {"ionisation_energy": 7.44, "electron_affinity": 1.69}, "bottom": {"ionisation_energy": 7.44, "electron_affinity": 1.69}, "gap": 5.75}}, "change_in_the_crystal's_ionisation_energy_from_the_bare_film_as_the_faces'_mean": {"r²SCAN+rVV10": -0.65, "one-shot HSE06": -0.66, "methods_agree_on_the_sign": "yes"}}, "r²SCAN+rVV10_structure": {"about": "Coordinations are Hoppe's effective ones, with their weighted bond lengths. An anion's charge is Bader's, with its hydrogens'. A face's anions are those down to 1.2 Å under its outer layer of cations.", "space_group_within_0.05_A": "P-1", "its_cut_leaves_two_like_faces": true, "the_crystal": {"coordination": 6.8, "bond_A": 2.125, "bader_charge_e": 2.65, "anions": ["4 O on 3 cations at 2.08 Å, -1.30 e", "4 O on 4 cations at 2.19 Å, -1.35 e"]}, "layers_of_cations_from_the_top": {"coordination": [5.1, 6.5, 6.7, 6.5, 5.1], "bond_A": [2.09, 2.134, 2.123, 2.134, 2.09], "bader_charge_e": [2.54, 2.61, 2.65, 2.61, 2.54]}, "spacings_between_them_A": [2.788, 2.815, 2.815, 2.788], "their_changes_from_the_crystal's_percent": [-0.8, 0.2, 0.2, -0.8], "each_face's_anions_and_any_foreign_ones_inside": {"top": ["1 N on 4 cations at 2.10 Å, -1.67 e", "2 O on 2 cations at 2.03 Å, -1.32 e", "3 O on 3 cations at 2.16 Å, -1.34 e", "1 O on 4 cations at 2.21 Å, -1.36 e"], "bottom": ["1 N on 4 cations at 2.10 Å, -1.67 e", "2 O on 2 cations at 2.03 Å, -1.32 e", "3 O on 3 cations at 2.16 Å, -1.34 e", "1 O on 4 cations at 2.21 Å, -1.36 e"], "inside": ["2 N on 4 cations at 2.12 Å, -1.69 e"]}, "cell_A": [[7.262, 0.0, 0.0], [-3.105, 6.691, 0.0], [0.0, 0.0, 27.0]], "fractional_positions": {"O": "0.9816 0.3475 0.7415; 0.5320 0.0088 0.7403; 0.9481 0.8559 0.7339; 0.5565 0.5001 0.7134; 0.1384 0.1651 0.6792; 0.7714 0.2715 0.6653; 0.6937 0.9016 0.6496; 0.3541 0.0138 0.6381; 0.8791 0.6449 0.6341; 0.5442 0.3355 0.5844; 0.9401 0.1736 0.5793; 0.4854 0.8291 0.5692; 0.1359 0.9270 0.5621; 0.0498 0.5591 0.5457; 0.7092 0.6692 0.5335; 0.2637 0.3163 0.5259; 0.6634 0.1600 0.5189; 0.8987 0.9922 0.4811; 0.2985 0.8360 0.4742; 0.8529 0.4831 0.4665; 0.5122 0.5931 0.4543; 0.4260 0.2252 0.4379; 0.0766 0.3231 0.4308; 0.6219 0.9787 0.4207; 0.0178 0.8167 0.4156; 0.6829 0.5072 0.3659; 0.2080 0.1384 0.3619; 0.8683 0.2505 0.3504; 0.7904 0.8806 0.3347; 0.4237 0.9871 0.3208; 0.0054 0.6519 0.2866; 0.6139 0.2963 0.2661; 0.0299 0.1433 0.2598; 0.5803 0.8046 0.2585", "Hf": "0.8089 0.0583 0.7133; 0.2627 0.9659 0.7107; 0.8553 0.5377 0.7053; 0.2708 0.4603 0.7007; 0.1824 0.7131 0.6090; 0.6170 0.6485 0.6066; 0.6551 0.1195 0.6016; 0.2219 0.1966 0.5998; 0.9856 0.3019 0.5068; 0.5472 0.3743 0.5012; 0.0149 0.7779 0.4988; 0.5766 0.8503 0.4932; 0.3401 0.9556 0.4002; 0.9069 0.0327 0.3984; 0.9451 0.5036 0.3934; 0.3796 0.4391 0.3910; 0.2912 0.6919 0.2993; 0.7066 0.6143 0.2947; 0.2993 0.1862 0.2893; 0.7530 0.0938 0.2867", "N": "0.1762 0.6847 0.6916; 0.3105 0.5014 0.6256; 0.2516 0.6508 0.3744; 0.3856 0.4674 0.3085"}}, "run_times": ["a crystal's r²SCAN+rVV10 relaxation in VASP, with steps from PET-MAD (12 atoms): 473 s on 16 vCPUs (AMD EPYC).", "a search of the faces with the learned potential PET-MAD, 5 runs (58 to 60 atoms): 140 to 266 s each on 16 vCPUs (AMD EPYC, Intel Xeon).", "a film's r²SCAN+rVV10 relaxation in VASP, with steps from PET-MAD, 7 runs (58 to 60 atoms): 556 to 1,029 s each on 16 vCPUs (AMD EPYC, Intel Xeon).", "relaxations with the learned potential PET-MAD, 3 runs (58 to 60 atoms): 30 to 54 s each on 8 vCPUs (AMD EPYC).", "a film's single points in VASP, in r²SCAN+rVV10, r²SCAN, PBEsol and the LDA, with Bader's charges by critic2, 2 runs (58 to 60 atoms): 888 to 1,001 s each on 16 vCPUs (AMD EPYC).", "a film's one-shot HSE06 single point in VASP, after one in r²SCAN+rVV10, 2 runs (58 to 60 atoms): 1,035 to 1,817 s each on 16 vCPUs (AMD EPYC, Intel Xeon).", "a crystal's single points in VASP, in r²SCAN+rVV10, r²SCAN, PBEsol and the LDA, with Bader's charges by critic2 (12 atoms): 330 s on 8 vCPUs (AMD EPYC).", "a crystal's one-shot HSE06 single point in VASP, after one in r²SCAN+rVV10, 2 runs (12 atoms): 135 to 345 s each on 8 vCPUs (AMD EPYC).", "a crystal's single points in VASP, in r²SCAN+rVV10, r²SCAN, PBEsol and the LDA, with Bader's charges by critic2 (12 atoms): 176 s on 16 vCPUs (AMD EPYC).", "a molecule's r²SCAN+rVV10 relaxation in VASP, and its single points in the other functionals, 2 runs (3 to 4 atoms): 344 to 457 s each on 16 vCPUs (AMD EPYC, Intel Xeon)."]}